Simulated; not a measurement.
{"formula": "La4Sb2PS", "space_group": "P2/m", "property": "electric field gradients and quadrupole couplings", "method": {"name": "r²SCAN+rVV10", "program": "dft", "known_error": "In our tests on 74 crystals, 83 quadrupole couplings of various elements lay typically 10% from the measured ones, and within 25% four times in five, though small ones can be far off."}, "notes": ["The gradients are for atoms at rest. Vzz is the tensor's principal value of largest size. A coupling is the size of eQVzz/h, for the isotope's tabulated quadrupole moment Q (Stone, IAEA, INDC(NDS)-0833, 2021). A site's number counts its element's sites in the structure's order.", "Spin–orbit coupling is left out, which can move the gradients at and beside Sb. In our tests it moved some heavy elements' by next to nothing, and Bi's in Bi₂Se₃ by over half."], "caution": "Some of these results are doubtful; see the notes after them.", "structure": {"cell": {"a": 7.634, "b": 4.413, "c": 7.663, "beta": 109.33}, "sites": [["La", "2m", 0.241, 0, 0.7304], ["La", "2n", 0.2529, 0.5, 0.2679], ["Sb", "1a", 0, 0, 0], ["Sb", "1e", 0.5, 0.5, 0], ["P", "1f", 0, 0.5, 0.5], ["S", "1g", 0.5, 0, 0.5]], "relaxed_in": "r²SCAN+rVV10", "starting_structure": "a calculated one from the Alexandria database"}, "values": {"sites": {"La1": {"Vzz_1e21_V_per_m2": 4.43, "asymmetry": 0.19, "isotope": "139La", "quadrupole_coupling_size_MHz": 22.1, "highest_NQR_line_MHz": 4.71}, "La2": {"Vzz_1e21_V_per_m2": -4.87, "asymmetry": 0.33, "isotope": "139La", "quadrupole_coupling_size_MHz": 24.2, "highest_NQR_line_MHz": 5.14}, "Sb1": {"Vzz_1e21_V_per_m2": 1.44, "asymmetry": 0.48, "Vzz_axis": "at 44° to its shortest bond (to La)", "isotope": "121Sb", "quadrupole_coupling_size_MHz": 18.9, "highest_NQR_line_MHz": 5.45}, "Sb2": {"Vzz_1e21_V_per_m2": 1.95, "asymmetry": 0.24, "Vzz_axis": "along c", "isotope": "121Sb", "quadrupole_coupling_size_MHz": 25.6, "highest_NQR_line_MHz": 7.59}, "P": {"Vzz_1e21_V_per_m2": -0.52, "asymmetry": 0.77}, "S": {"Vzz_1e21_V_per_m2": -0.95, "asymmetry": 0.7, "isotope": "33S", "quadrupole_coupling_size_MHz": 1.59, "highest_NQR_line_MHz": 0.857}}}, "ground_state": {"method": "r²SCAN+rVV10", "program": "dft", "energy_above_hull_meV_per_atom": 44, "magnetic_order": "none"}, "notes_on_the_results": {"notes": ["At Sb1, a coarser mesh of k-points changes the gradient by 7%.", "At Sb2, a coarser mesh of k-points changes the gradient by 6%.", "By Löwdin's projections, Sb1's p orbital along the axis of Vzz holds 1.29 electrons, and the two across it 1.29 each on average; Sb2's p orbital along the axis of Vzz holds 1.29 electrons, and the two across it 1.29 each on average. These counts move charge from anions to cations, so they compare only between sites with like neighbours, and to about 0.03 electron. In our tests an imbalance of under 0.2 electron followed the gradient poorly.", "At La1, La2, P and S, a coarser mesh of k-points may change the gradient by up to a quarter, or by 0.04 × 10²¹ V/m² where it is small."]}, "run_times": {"this_property": ["r²SCAN+rVV10 single point with electric field gradients, 2 runs (8 atoms): 21 s (768 k-points) and 38 s (1,760 k-points) on 16 vCPUs (AMD EPYC).", "r²SCAN+rVV10 single point (8 atoms, 384 k-points): 19 s on 16 vCPUs (AMD EPYC).", "Together these used 21 vCPU-minutes."]}}